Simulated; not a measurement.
{"formula": "BaRuO3", "space_group": "R-3m", "property": "vacancy", "of": {"defect": "O vacancy", "site": ["O", "18h", 0.1563, 0.8437, 0.5584], "charge": 0}, "method": {"name": "r²SCAN supercell, relaxed in a fixed cell", "program": "dft", "known_error": "In 25 pure metals the vacancy's energy was 0.3 eV from the measured one on average and up to 1.1 eV off, and O's in twelve oxides 0.8 eV and up to 1.9; no alloy or metallic compound was checked, and of magnetic compounds only two oxides, whose O vacancies were 0.3 and 0.9 eV too high."}, "notes": ["It is in a ferrimagnetic supercell of 60 atoms that repeats every 9.8 Å.", "In the compound the chemical potential of O is at most its element's, and wherever it is lower, the vacancy costs less by as much.", "An element's sites are numbered in the order in which the structure lists them.", "The remaining notes are on the crystal's structure and ground state.", "Without a U, r²SCAN can turn an insulating oxide or halide with moments into a metal.", "r²SCAN can give a metal moments that are too large, or that the real one lacks, and can choose the wrong order."], "caution": "The crystal's structure or ground state is in some doubt; see the notes after the results.", "structure": {"cell": {"a": 5.771, "c": 21.549}, "sites": [["Ba", "3a", 0, 0, 0], ["Ba", "6c", 0, 0, 0.218], ["Ru", "3b", 0, 0, 0.5], ["Ru", "6c", 0, 0, 0.3832], ["O", "9e", 0.5, 0, 0], ["O", "18h", 0.1563, 0.8437, 0.5584]], "relaxed_in": "r²SCAN", "starting_structure": "a calculated one from the Materials Project"}, "values": {"formation_energy_with_its_atom_put_in_its_element_eV": 3.3, "the_same_with_no_atom_moved_eV": 3.66, "element_as": "O₂ molecules", "change_of_net_moment_muB": 0.1}, "ground_state": {"method": "r²SCAN", "program": "dft", "energy_above_hull_meV_per_atom": 0, "magnetic_order": "ferrimagnetic", "kind_of_order_is_decided_in_this_method": false}, "notes_on_the_results": {"notes": ["Of the sites that DFT relaxed, the cheapest is O2.", "Relaxing moves the nearest atoms: 2 Ru by 0.07 Å inwards on average.", "The vacancy is set against the supercell relaxed without it, which lies 0.03 eV under the undistorted crystal. A learned potential (PET-OMat) gave DFT its first guesses, and found no other low minimum by pushing the atoms around this vacancy. Also relaxed: another O2, 0.01 eV higher (its largest move is O's 0.21 Å); O1, 0.85 eV higher (its largest move is O's 0.14 Å); another O1, 0.87 eV higher (its largest move is Ru's 0.17 Å). Part of that comparison is only on the relaxation's coarser k-points.", "The remaining notes are on the crystal's structure and ground state.", "The magnetic order is undecided, since the states that were compared may fill their orbitals differently.", "A distortion to a lower symmetry strains the crystal by up to 0.5% and shifts atoms by up to 0.03 Å, which is averaged out in the structure that is given.", "The ground state leaves out spin–orbit coupling, which is strong on Ru, and can change or remove the moments, and with them the order and any gap."]}, "run_times": {"this_property": ["The learned potential PET-OMat, relaxations of a supercell with a vacancy (59 atoms, 4 defect positions): 46 s on 16 vCPUs (Intel Xeon).", "r²SCAN relaxation in a fixed cell, 5 runs (24 k-points, spin-polarised): from 99 s (59 atoms, 7 steps) to 6.3 min (59 atoms, 11 steps) on 16 vCPUs (AMD EPYC), summing to 17 min.", "r²SCAN single point, 7 runs (spin-polarised): from 11 s (15 atoms, 96 k-points) to 9.8 min (59 atoms, 175 k-points) on 16 vCPUs (AMD EPYC), summing to 20 min.", "r²SCAN single point, 2 runs (175 k-points, spin-polarised): 6.2 min (60 atoms) and 11 min (59 atoms) on 32 vCPUs (AMD EPYC).", "Together these used 19 vCPU-hours.", "Its runs, timed or not, include those on the perfect crystal, but not any shared ones behind its element's energy."]}}